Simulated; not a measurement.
{"formula": "ScCrGe2", "space_group": "Pbam", "property": "magnetic ground state among collinear orders", "method": {"name": "r²SCAN", "program": "dft", "known_error": "On metals of V to Ni other than oxides and halides in our tests, it told rightly whether a magnet has a net moment or is an antiferromagnet in 82 of 96, made strong magnets' net moments 14% too large on average, and gave moments to 13 of 22 that have no magnetic order. Its competing phases and elements may have used any of our builds. Put on one zero, their energies agreed within 0.13 meV per atom in nine of ten, but about one magnetic run in fifty ended in another state."}, "notes": ["The moments are spins alone, and a site's is that within a sphere whose radius is about 0.4 of its atom's shortest bond.", "A label such as Sc2 counts that element's sites, in the structure's order.", "Plain r²SCAN's moments in the antiferromagnetic metals that we tested were about right where the measured ones are large, but 1 to 2 μB too high where those are about 2 μB or less. Plain r²SCAN also gives moments, small or large, to many metals that have no magnetic order."], "caution": "Some of these results are doubtful; see the notes after them.", "structure": {"cell": {"a": 9.626, "b": 10.372, "c": 8.036}, "sites": [["Sc", "4g", 0.1676, 0.18, 0], ["Sc", "8i", 0.1707, 0.4526, 0.2479], ["Cr", "4e", 0, 0, 0.2427], ["Cr", "8i", 0.08, 0.7508, 0.2524], ["Ge", "4g", 0.0391, 0.6154, 0], ["Ge", "4g", 0.1384, 0.8974, 0], ["Ge", "4h", 0.0406, 0.6139, 0.5], ["Ge", "4h", 0.1272, 0.909, 0.5], ["Ge", "8i", 0.1698, 0.1835, 0.3438]], "relaxed_in": "r²SCAN", "starting_structure": "a calculated one from the Materials Project"}, "values": {"magnetic_order": "antiferromagnetic", "kind_of_order_is_decided_in_this_method": true, "net_moment_μB_per_formula_unit": 0.0, "site_moments_μB": {"Sc2": [0.11, -0.11], "Cr1": [2.74, -2.74], "Cr2": [2.58, -2.58], "Ge3": [0.07, -0.07], "Ge5": [0.03, -0.03]}, "list_of_orders": [{"order": "the ground state's order (spins opposed in all of the Cr1–Cr2 pairs at 2.84 Å, all of the Cr1–Cr1 pairs at 3.94 Å, none of the Cr1–Cr2 pairs at 4.74 Å and all of the Cr2–Cr2 pairs at 4.80 Å)", "energy_meV_per_magnetic_atom": -73}, {"order": "spins opposed in all of the Cr1–Cr2 pairs at 2.84 Å, all of the Cr1–Cr1 pairs at 3.94 Å, all of the Cr1–Cr2 pairs at 4.74 Å and none of the Cr2–Cr2 pairs at 4.80 Å", "energy_meV_per_magnetic_atom": -72}, {"order": "spins opposed in all of the Cr1–Cr2 pairs at 2.84 Å, none of the Cr1–Cr1 pairs at 3.94 Å, half of the Cr1–Cr2 pairs at 4.74 Å and half of the Cr2–Cr2 pairs at 4.80 Å", "energy_meV_per_magnetic_atom": -65}, {"order": "parallel spins", "energy_meV_per_magnetic_atom": 0}]}, "ground_state": {"method": "r²SCAN", "program": "dft", "energy_above_hull_meV_per_atom": 0}, "notes_on_the_results": {"notes": ["By their coarse meshes of k-points, the list's energies can be several meV off.", "Spins are opposed in all of the Cr1–Cr2 pairs at 2.70 Å and in all of the Cr1–Cr1 pairs at 3.90 Å.", "This is the lowest state found from 61 collinear starts. The list's distances and energies, per Cr, are from rougher runs with fewer k-points, on the structure relaxed from parallel spins. With the two compared states relaxed and with the full k-points, this state lies 115 meV per Cr below parallel spins. The list leaves out further states, from −51 up."]}}